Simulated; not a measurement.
{"formula": "SrMoMnP2", "space_group": "I-4m2", "property": "Bader charges", "method": {"name": "r²SCAN, with Bader's analysis of the density", "program": "our DFT code", "known_error": "In our tests on over 100 crystals, our DFT code's and VASP's mean charges of an element differed by 0.01 e in the median, and by about 0.3 e at most, in perchlorates, where our DFT code's match a calculation with all the electrons."}, "notes": ["A Bader charge is not an oxidation state: in a salt it's usually smaller, and in an alloy it also counts how the atoms share the space.", "Our own script averages the atoms' charges, and gives any maximum of the density on a bond between two like atoms of a non-metal or metalloid to those atoms.", "Electrons between the atoms, as in an electride, count as an atom's unless the density has a maximum there.", "The remaining notes are on the crystal's structure and ground state.", "r²SCAN can give a metal moments that are too large, or that the real one lacks, and can choose the wrong order."], "structure": {"cell": {"a": 3.939, "c": 12.418}, "sites": [["Sr", "2a", 0, 0, 0], ["Mo", "2c", 0, 0.5, 0.25], ["Mn", "2d", 0, 0.5, 0.75], ["P", "4e", 0, 0, 0.3606]], "relaxed_in": "r²SCAN", "starting_structure": "a calculated one from the Alexandria database"}, "values": {"mean_charges_e": {"Sr": 1.44, "Mo": 0.57, "Mn": 0.65, "P": -1.33}, "mean_basin_volumes_Å3": {"Sr": 19.0, "Mo": 16.7, "Mn": 12.2, "P": 24.2}}, "ground_state": {"method": "r²SCAN", "program": "our DFT code", "energy_above_hull_meV_per_atom": 78, "magnetic_order": "ferromagnetic"}, "run_times": {"this_property": ["Our DFT code, r²SCAN single point with Bader charges (5 atoms, 1,024 k-points, spin-polarised): 77 s on 4 vCPUs (AMD EPYC)."]}}